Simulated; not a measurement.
{"formula": "SrSn3I8", "space_group": "R-3m", "property": "electric field gradients and quadrupole couplings", "method": {"name": "r²SCAN+rVV10", "program": "dft", "known_error": "In our tests on 74 crystals, 83 quadrupole couplings of various elements lay typically 10% from the measured ones, and within 25% four times in five, though small ones can be far off."}, "notes": ["The gradients are for atoms at rest. Vzz is the tensor's principal value of largest size. A coupling is the size of eQVzz/h, for the isotope's tabulated quadrupole moment Q (Stone, IAEA, INDC(NDS)-0833, 2021). A site's number counts its element's sites in the structure's order.", "Spin–orbit coupling is left out, which can move the gradients at and beside Sn and I. In our tests it moved some heavy elements' by next to nothing, and Bi's in Bi₂Se₃ by over half.", "The remaining notes are on the crystal's structure and ground state.", "The gap of a halide in r²SCAN+rVV10 is typically 25 to 35% too narrow, by our tests.", "With spin–orbit coupling a gap in r²SCAN+rVV10 is usually too narrow, so it needn't be nearer the real one than the gap without."], "values": {"sites": {"Sr": {"Vzz_1e21_V_per_m2": 0.52, "asymmetry": 0.0, "isotope": "87Sr", "quadrupole_coupling_size_MHz": 3.82, "highest_NQR_line_MHz": 0.637}, "Sn": {"Vzz_1e21_V_per_m2": 0.91, "asymmetry": 0.45}, "I1": {"Vzz_1e21_V_per_m2": -0.196, "asymmetry": 0.0, "Vzz_axis": "along c", "isotope": "127I", "quadrupole_coupling_size_MHz": 3.27, "highest_NQR_line_MHz": 0.98}, "I2": {"Vzz_1e21_V_per_m2": -14.8, "asymmetry": 0.07, "Vzz_axis": "towards a neighbouring Sr", "isotope": "127I", "quadrupole_coupling_size_MHz": 246, "highest_NQR_line_MHz": 73.7}}}, "structure": {"cell": {"a": 9.108, "c": 21.103}, "sites": [["Sr", "3a", 0, 0, 0], ["Sn", "9e", 0.5, 0, 0], ["I", "6c", 0, 0, 0.2466], ["I", "18h", 0.1631, 0.8369, 0.5795]], "relaxed_in": "r²SCAN+rVV10", "starting_structure": "a guess, made by putting other elements into another crystal's structure, and relaxing or resizing it with learned potentials"}, "ground_state": {"method": "r²SCAN+rVV10", "program": "dft", "energy_above_hull_meV_per_atom": 7, "magnetic_order": "none"}, "notes_on_the_results": {"notes": ["By Löwdin's projections, I1's p orbital along the axis of Vzz holds 1.75 electrons, and the two across it 1.74 each on average; I2's p orbital along the axis of Vzz holds 1.84 electrons, and the two across it 1.71 each on average. These counts move charge from anions to cations, so they compare only between sites with like neighbours, and to about 0.03 electron. In our tests an imbalance of under 0.2 electron followed the gradient poorly."]}, "run_times": {"this_property": ["r²SCAN+rVV10 single point with electric field gradients (12 atoms, 80 k-points): 40 s on 4 vCPUs (Intel Xeon).", "r²SCAN+rVV10 single point (12 atoms, 80 k-points): 54 s on 4 vCPUs (Intel Xeon).", "Together these used 6.3 vCPU-minutes."]}}